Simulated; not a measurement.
{"formula": "CsUTaS6", "space_group": "P312", "property": "spin–orbit splittings at the band edges", "method": {"name": "r²SCAN with spin–orbit coupling", "program": "dft", "known_error": "In our tests on 11 semiconductors with no atom heavier than tellurium, r²SCAN's split-off energies were typically 5% under the measured ones (in Carrier and Wei, arXiv:cond-mat/0403409), while its gaps are usually too narrow, and its spin splittings have had only one test against measurement (Sakano et al., arXiv:1205.3005)."}, "notes": ["The bands, and so the gap, were made self-consistent with spin–orbit coupling, with no atom moved.", "Coordinates of k are in the reciprocal axes of the conventional cell.", "The remaining notes are on the crystal's structure and ground state.", "The gap in r²SCAN+rVV10 is typically 20 to 30% too narrow, by our tests.", "With spin–orbit coupling a gap in r²SCAN+rVV10 is usually too narrow, so it needn't be nearer the real one than the gap without."], "values": {"r²SCAN_gap_without_the_coupling_eV": 1.23, "r²SCAN_gap_with_the_coupling_eV": 1.01, "valence_top_at": "near k = (0.04, 0.04, 0)", "conduction_bottom_at": "near k = (0, 0, 0.17)", "valence_spin_splitting_meV": 55, "valence_spin_splitting_coefficient_α_eV_Å": 0.35, "conduction_spin_splitting_meV": 14, "conduction_spin_splitting_coefficient_α_eV_Å": 0.06}, "structure": {"cell": {"a": 6.453, "c": 7.877}, "sites": [["Cs", "1a", 0, 0, 0], ["U", "1d", "1/3", "2/3", 0.5], ["Ta", "1f", "2/3", "1/3", 0.5], ["S", "6l", 0.383, 0.0119, 0.3166]], "relaxed_in": "r²SCAN+rVV10", "starting_structure": "a calculated one from the Alexandria database"}, "ground_state": {"method": "r²SCAN+rVV10", "program": "dft", "energy_above_hull_meV_per_atom": 107, "magnetic_order": "none"}, "notes_on_the_results": {"notes": ["Without the coupling, neither edge is a threefold level that lies clear of the other bands, so no split-off energy is given.", "Spins at the valence edge: the band's two branches lie 55 meV apart. The edge lies 0.081 Å⁻¹ from Γ, where time reversal makes them meet, and 13 meV higher than the band there. Near Γ they part by 2αk, with a linear coefficient α of 0.35 eV Å across [0 0 1] and next to nothing along it. The spins point towards the point or away from it, in a radial pattern, one way where k lies along [0 0 1] and the other way where it lies across that. Their component along any one axis makes up at most 50% of their squared length, with each direction of k weighted by its splitting squared. Rashba's pattern makes up 0% of the spins' squared length, with the same weights.", "Spins at the conduction edge: the band's two branches lie 14 meV apart. The edge lies 0.133 Å⁻¹ from Γ, where time reversal makes them meet, and 3.8 meV lower than the band there. Near Γ they part by 2αk, with a linear coefficient α of 0.06 eV Å along [0 0 1] and under 0.05 across it. The spins point towards the point or away from it, in a radial pattern. Their component along any one axis makes up at most 72% of their squared length, with each direction of k weighted by its splitting squared. But the spin–orbit field that splits the branches keeps less to one axis than the spins do, since they follow it more fully along some axes than along others. The field's share, which is the largest α² over the sum of α² along α's three principal axes, is 57%, and counts as the overall share. Rashba's pattern makes up 0% of the spins' squared length, with the same weights."]}, "run_times": {"this_property": ["r²SCAN single point, 2 runs (9 atoms): 12 s (48 k-points) and 26 s (180 k-points) on 4 vCPUs (Intel Xeon).", "r²SCAN single point with band energies, 2 runs (9 atoms, 48 k-points): 11 s (bands at 6 k-points) and 28 s (bands at 34 k-points) on 4 vCPUs (Intel Xeon).", "r²SCAN+SOC single point with band energies (9 atoms, 48 k-points, with a search for the band edges over many further k-points): 30 s on 16 vCPUs (Intel Xeon).", "Together these used 13 vCPU-minutes."]}}